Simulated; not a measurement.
{"material": "amorphous As₁₀Se₇₆S₁₄", "family": "infrared chalcogenide glasses", "design": {"base": "Se", "second": "S", "second_percent": 14, "third": "As", "third_percent": 10, "fourth": null, "fourth_percent": 0}, "nominal_atomic_percent": {"As": 10.0, "S": 14.0, "Se": 76.0}, "method": "One cell of this glass, which learned potentials quenched from the melt and DFT then relaxed. One cell's values scatter about the glass's. The melts were cooled under a load, which was chosen to bring six trial glasses near their measured densities. So fast a quench leaves more disorder than a real glass has, and the composition may really crystallise or unmix. VASP then calculated the cells in r²SCAN+rVV10 at one k-point, without spin. A cell counts as relaxed if no force is over 0.15 eV/Å. A learned potential proposes how the ions follow a strain or a field, and directions in which it slides are pinned. That can leave one cell's modulus a fifth too high. The moduli are Voigt's averages, an upper bound. Neighbours are counted within 0.4 Å of the sum of their covalent radii but not across four-membered rings, and their means are over the atoms. The mean bond length averages each kind of bond's median. The formation energy is from the elements' crystals and molecules, whose runs had their own cutoff and k-meshes, with no correction. The electrons' responses are plain r²SCAN's. The spectrum is of independent electrons on a finer mesh, with the empty bands raised by HSE06's shift. Tauc's line is fitted where α is 100,000 to 400,000 per cm. The index is at 1550 nm, from that spectrum alone. The index leaves out the defects' absorption, below the Tauc gap or under 0.25 eV in r²SCAN. A nearly gapless cell's index can be a fifth from the others'.", "check_against_measurements": {"summary": "Against measurements on chalcogenide films and glasses, this method's mean error, and its root-mean-square error in a change, were: density 3% low and 4% (32 cases, and 1 with no value); Young's modulus 14% low and 20% (32 cases); index 7% high and 11% (18 cases); dielectric constant κ 4% high and 24% (8 cases, and 2 with no value); Tauc gap 22% low and 29% (27 cases). Over amorphous materials of all sorts, they were 1% high and 2% for 50 bond lengths, and 1% high and 13% for 53 coordination numbers. Between like materials the Tauc gap did no better than predicting no change. There were too few cases to judge dielectric constant κ. No formation energy or thermal conductivity was compared.", "properties": {"density": {"bar": "met", "least_change_taken_as_resolved": "10%"}, "Young's modulus": {"bar": "missed, with an error in a change of 20%, against a bar of 13% and 44% for predicting no change", "least_change_taken_as_resolved": "22%"}, "refractive index": {"bar": "missed, with an error in a change of 11%, against a bar of 3.5% and 22% for predicting no change", "least_change_taken_as_resolved": "13%"}, "mean bond length": {"bar": "missed, with an error in a change of 2.7% among films, against a bar of 2% and 22% for predicting no change", "least_change_taken_as_resolved": "4%"}, "mean coordination number": {"bar": "missed, with an error in a change of 13% (15% among films), against a bar of 10% and 69% for predicting no change", "least_change_taken_as_resolved": "17%"}}, "failed": {"Tauc gap, between like materials": "an error in a change of 29%, against a bar of 9% and 24% for predicting no change"}}, "atoms_in_the_cell": {"As": 10, "S": 14, "Se": 76}, "density_g_per_cm3": 4.05, "youngs_modulus_gpa": 14.828, "mean_coordination": 2.1, "mean_bond_length_angstrom": 2.344, "formation_energy_ev_per_atom": 0.072, "bulk_modulus_gpa": 11.409, "shear_modulus_gpa": 5.777, "failures": [], "structure_from_the_learned_potential": {"cubic_cell_side_angstrom": 14.494, "positions_angstrom": {"As": [[10.708, 13.947, 10.625], [12.081, 10.357, 5.421], [4.387, 6.805, 7.162], [12.352, 13.677, 4.725], [7.216, 0.203, 6.501], [9.217, 8.639, 6.552], [3.996, 5.294, 10.171], [9.455, 5.394, 0.409], [12.351, 7.006, 0.635], [3.462, 1.239, 3.949]], "S": [[1.751, 7.412, 0.914], [5.79, 13.378, 12.127], [12.898, 6.542, 5.353], [13.556, 7.29, 12.076], [0.048, 7.224, 6.304], [1.968, 4.315, 9.811], [7.692, 12.954, 5.155], [3.935, 2.739, 2.305], [1.397, 9.193, 1.804], [1.394, 2.0, 4.539], [9.243, 7.918, 10.169], [10.622, 1.178, 3.018], [2.664, 7.88, 8.325], [8.067, 14.422, 0.419]], "Se": [[7.807, 6.598, 11.31], [4.396, 10.338, 0.193], [12.238, 9.171, 1.701], [0.162, 4.294, 0.244], [3.002, 6.556, 11.99], [13.834, 3.314, 11.489], [3.31, 9.793, 9.12], [3.882, 10.879, 6.986], [9.492, 0.319, 7.303], [12.195, 8.138, 8.79], [7.694, 6.739, 1.333], [9.737, 9.741, 11.249], [3.53, 6.512, 1.948], [4.872, 6.845, 13.377], [10.314, 0.818, 12.552], [6.268, 7.842, 8.236], [2.745, 0.42, 11.854], [7.565, 9.869, 3.367], [4.119, 13.123, 7.577], [1.827, 3.923, 7.671], [8.306, 11.354, 10.324], [13.928, 13.846, 2.893], [9.203, 12.828, 1.451], [2.864, 6.346, 4.168], [12.677, 2.915, 5.85], [6.104, 13.184, 3.641], [8.245, 10.646, 1.297], [7.021, 9.613, 6.871], [10.622, 2.742, 4.472], [14.105, 8.824, 3.086], [13.458, 6.563, 10.009], [1.402, 0.554, 9.887], [3.276, 2.028, 7.451], [10.358, 10.698, 7.094], [8.829, 0.596, 9.58], [2.791, 13.5, 1.824], [7.246, 5.599, 6.04], [13.681, 12.529, 11.863], [4.974, 1.524, 0.833], [1.571, 0.989, 13.761], [2.856, 11.501, 13.227], [4.298, 8.026, 5.1], [7.353, 11.956, 12.497], [4.64, 11.307, 3.942], [7.232, 1.469, 1.758], [1.368, 12.353, 0.3], [9.248, 4.39, 8.761], [11.66, 2.102, 1.033], [11.272, 11.851, 3.643], [5.661, 1.952, 10.305], [7.776, 4.248, 4.105], [13.952, 9.027, 7.538], [6.43, 5.038, 2.377], [8.92, 4.543, 11.064], [12.191, 2.958, 9.886], [13.509, 12.147, 9.522], [5.551, 9.094, 13.122], [12.622, 3.891, 13.488], [4.887, 3.703, 11.747], [12.436, 0.673, 9.415], [0.462, 8.992, 12.393], [11.922, 0.206, 14.237], [1.876, 3.425, 13.505], [13.575, 12.095, 6.152], [2.518, 12.339, 3.855], [13.306, 10.573, 13.067], [10.37, 7.316, 13.792], [11.179, 5.486, 2.138], [4.58, 2.637, 5.615], [0.05, 1.618, 2.84], [6.831, 0.917, 12.05], [6.273, 13.588, 8.485], [12.006, 4.952, 6.698], [9.367, 8.493, 4.147], [7.163, 3.944, 7.7], [1.232, 12.875, 9.059]]}}, "structure_relaxed_by_dft": {"cubic_cell_side_angstrom": 14.345, "positions_angstrom": {"As": [[10.496, 13.742, 10.281], [11.929, 10.377, 5.453], [4.266, 6.671, 7.183], [12.279, 13.765, 5.075], [7.012, 0.03, 6.325], [9.178, 8.475, 6.569], [4.024, 5.302, 10.219], [9.553, 5.514, 0.218], [12.378, 7.376, 0.509], [3.214, 1.532, 3.899]], "S": [[1.613, 7.234, 1.007], [5.65, 13.395, 12.083], [12.843, 6.638, 5.21], [13.827, 6.838, 11.823], [0.135, 7.229, 6.244], [1.999, 4.248, 9.869], [7.436, 12.462, 5.216], [4.127, 2.614, 2.111], [1.411, 9.126, 1.74], [1.352, 2.786, 4.166], [9.078, 7.892, 10.055], [10.505, 1.072, 3.118], [2.689, 7.814, 8.512], [8.171, 14.188, 0.512]], "Se": [[7.721, 6.53, 11.265], [4.268, 10.245, 0.192], [12.104, 9.399, 1.802], [14.33, 4.316, 0.321], [3.005, 6.497, 12.078], [13.59, 3.136, 11.43], [3.525, 9.677, 9.22], [3.826, 10.763, 7.046], [9.33, 0.341, 7.021], [12.142, 8.04, 8.806], [7.824, 6.698, 1.392], [9.526, 9.793, 11.02], [3.413, 6.337, 1.98], [4.902, 6.751, 13.439], [10.097, 0.622, 12.314], [6.264, 7.64, 8.129], [2.649, 0.487, 11.827], [7.806, 9.787, 3.358], [3.977, 13.017, 7.599], [1.723, 3.861, 7.742], [7.894, 11.214, 10.089], [14.023, 13.926, 3.376], [9.479, 12.546, 1.103], [2.737, 6.029, 4.191], [12.522, 3.059, 5.648], [6.051, 12.733, 3.519], [8.394, 10.414, 1.199], [6.948, 9.428, 6.755], [10.538, 2.944, 4.181], [14.02, 9.013, 3.119], [13.276, 6.221, 9.724], [1.373, 0.604, 9.84], [3.196, 1.992, 7.405], [10.321, 10.494, 7.288], [8.713, 0.73, 9.279], [2.533, 13.303, 1.716], [7.034, 5.419, 5.757], [13.318, 12.167, 11.74], [5.26, 0.997, 1.203], [1.452, 1.035, 13.733], [2.718, 11.303, 12.985], [3.919, 7.881, 5.146], [7.08, 11.826, 12.305], [4.502, 10.924, 3.7], [7.473, 1.069, 2.25], [1.176, 12.108, 0.188], [9.107, 4.53, 8.486], [11.448, 1.911, 0.942], [10.959, 12.084, 4.005], [5.538, 2.023, 10.236], [7.52, 3.914, 3.889], [13.905, 8.974, 7.532], [6.429, 4.941, 2.11], [8.886, 4.528, 10.791], [11.933, 2.903, 9.774], [13.309, 11.995, 9.34], [5.568, 8.994, 13.092], [12.337, 3.875, 13.319], [4.942, 3.737, 11.8], [12.3, 0.664, 9.211], [0.546, 8.727, 11.942], [11.928, 0.193, 13.83], [1.735, 3.471, 13.475], [13.535, 12.0, 6.25], [2.462, 12.082, 3.74], [12.958, 10.047, 12.579], [10.345, 7.551, 13.553], [11.413, 5.54, 1.818], [4.451, 2.76, 5.591], [14.275, 1.821, 2.737], [6.851, 0.999, 11.879], [6.139, 13.597, 8.486], [11.844, 5.087, 6.522], [9.6, 8.426, 4.18], [6.995, 3.887, 7.514], [1.227, 12.719, 9.126]]}}, "run_times": ["melt and quench on a learned NEP in LAMMPS, and an anneal on PET-MAD-S 1.6, 6 runs (100 atoms): 787 to 885 s each on 4 vCPUs (Intel Xeon).", "r²SCAN+rVV10 relaxation in VASP, 6 runs (100 atoms): 703 to 8,028 s each on 16 vCPUs (AMD EPYC, Intel Xeon).", "r²SCAN response to a field in VASP, with no result: 177 s on 16 vCPUs (AMD EPYC).", "r²SCAN+rVV10 elastic constants in VASP, 6 runs (100 atoms): 784 to 10,342 s each on 16 vCPUs (AMD EPYC, Intel Xeon).", "HSE06 levels in VASP, 4 runs (100 atoms): 215 to 1,399 s each on 16 vCPUs (AMD EPYC, Intel Xeon).", "r²SCAN optical spectrum in VASP, 4 runs (100 atoms): 638 to 3,190 s each on 16 vCPUs (AMD EPYC, Intel Xeon).", "r²SCAN response to a field in VASP, 3 runs (100 atoms): 2,208 to 4,276 s each on 16 vCPUs (AMD EPYC).", "r²SCAN+rVV10 force constants in VASP, 3 runs (100 atoms): 806 to 933 s each on 16 vCPUs (AMD EPYC, Intel Xeon)."]}